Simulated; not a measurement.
{"formula": "SrCaCuGeSi2", "space_group": "Fmmm", "property": "Bader charges", "method": {"name": "r²SCAN, with Bader's analysis of the density", "program": "our DFT code", "known_error": "In our tests on over 100 crystals, our DFT code's and VASP's mean charges of an element differed by 0.01 e in the median, and by about 0.3 e at most, in perchlorates, where our DFT code's match a calculation with all the electrons."}, "notes": ["A Bader charge is not an oxidation state: in a salt it's usually smaller, and in an alloy it also counts how the atoms share the space.", "Our own script averages the atoms' charges, and gives any maximum of the density on a bond between two like atoms of a non-metal or metalloid to those atoms.", "Electrons between the atoms, as in an electride, count as an atom's unless the density has a maximum there."], "structure": {"cell": {"a": 8.182, "b": 9.004, "c": 14.229}, "sites": [["Sr", "8f", 0.25, 0.25, 0.25], ["Ca", "8h", 0, 0.2435, 0], ["Cu", "8i", 0, 0, 0.3377], ["Ge", "8i", 0, 0, 0.1661], ["Si", "16n", 0.2421, 0, 0.4184]], "relaxed_in": "r²SCAN", "starting_structure": "a calculated one from the Open Quantum Materials Database"}, "values": {"mean_charges_e": {"Sr": 1.38, "Ca": 1.41, "Cu": -0.51, "Ge": -1.04, "Si": -0.62}, "mean_basin_volumes_Å3": {"Sr": 18.9, "Ca": 14.7, "Cu": 20.1, "Ge": 27.6, "Si": 24.9}}, "ground_state": {"method": "r²SCAN", "program": "our DFT code", "energy_above_hull_meV_per_atom": 17, "magnetic_order": "none"}, "run_times": {"this_property": ["Our DFT code, r²SCAN single point with Bader charges (12 atoms, 360 k-points): 13 s on 16 vCPUs (AMD EPYC)."]}}